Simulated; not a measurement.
{"formula": "Hf3Ti2Bi4", "space_group": "C2/m", "property": "orbital make-up of the electronic states", "method": {"name": "r²SCAN, with Löwdin's projections of the states", "program": "our DFT code", "known_error": "In our tests on 61 crystals, our DFT code and VASP agreed within 0.05 eV on a centre and 1 point on a share nine times in ten, but another choice of orbitals often changes a share by 10 to 60% of itself, and typically moves a centre by 0.1 eV, or by 0.3 for an early metal's d and 0.7 for a metal's p."}, "notes": ["Our DFT code projects the states on free atoms' orbitals, made orthogonal by Löwdin's method, and our own script averages over energy, so counts and shares are approximate.", "A shell's centre is the mean energy of the middle 80% of its filled states, over all its element's atoms, and its marks are the means around their 10% and 90% points. Its count includes its share of the bonds, so a formally empty shell has one too.", "Energies are from the Fermi level, and states are counted down to −17 eV. A shell may have gaps between its marks, so its centre is a mean and needn't be a level. Weight in a distant band can pull a mark far out, and the centre too.", "Densities of states are of both spins, and are converged to about 5%, except beside narrow peaks and in dips. Those at the Fermi level are averaged over about 0.1 eV, so beside a steep edge they take in its tail.", "The rest of the states lies in shells that aren't named, such as most elements' outer s, or in no orbital, as between the atoms. Most metals' empty p shells aren't projected on, so their neighbours' counts and shares take in part of that weight.", "These states are calculated without spin–orbit coupling, which would split Bi 6p and Hf 5d.", "The remaining notes are on the crystal's structure and ground state.", "r²SCAN can give a metal moments that are too large, or that the real one lacks, and can choose the wrong order."], "structure": {"cell": {"a": 14.459, "b": 3.907, "c": 9.501, "beta": 128.79}, "sites": [["Hf", "2a", 0, 0, 0], ["Hf", "4i", 0.3545, 0, 0.3242], ["Ti", "4i", 0.3029, 0, 0.6335], ["Bi", "4i", 0.0396, 0, 0.3573], ["Bi", "4i", 0.3309, 0, 0.9619]], "relaxed_in": "r²SCAN", "starting_structure": "a calculated one from the Alexandria database"}, "values": {"filled_shells": {"Hf 5d": {"electrons_per_atom": 3.1, "centre_eV": -2.17, "lower_mark_eV": -7.0, "upper_mark_eV": -0.4}, "Ti 3d": {"electrons_per_atom": 2.9, "centre_eV": -1.47, "lower_mark_eV": -3.7, "upper_mark_eV": -0.4}, "Bi 6s": {"electrons_per_atom": 1.6, "centre_eV": -11.58, "lower_mark_eV": -12.7, "upper_mark_eV": -7.9}, "Bi 6p": {"electrons_per_atom": 3.6, "centre_eV": -3.37, "lower_mark_eV": -5.5, "upper_mark_eV": -1.4}}, "states_at_the_fermi_level_per_eV_per_atom": 0.61, "mean_states_per_eV_per_atom_in_ranges_from_the_fermi_level": {"−1.5 to 0 eV": 0.71, "−0.3 to 0 eV": 0.51, "0 to 0.3 eV": 0.52, "0 to 1.5 eV": 0.88}, "shares_at_the_fermi_level_percent": {"Hf 5d": 46, "Ti 3d": 35, "Bi 6p": 11, "Bi 6s": 1, "the rest": 8}, "states_at_the_fermi_level_per_eV_per_atom_of_its_element": {"Hf 5d": 0.83, "Ti 3d": 0.94, "Bi 6s": 0.016, "Bi 6p": 0.15}}, "ground_state": {"method": "r²SCAN", "program": "our DFT code", "energy_above_hull_meV_per_atom": 86, "magnetic_order": "antiferromagnetic"}, "notes_on_the_results": {"notes": ["Within 1.5 eV of the Fermi level the density of states, per eV and atom and averaged over about 0.1 eV, is highest (1.17) at +1.35 eV. Within 1.5 eV of the Fermi level it is lowest (0.46) at +0.20 eV."]}, "run_times": {"this_property": ["Our DFT code, r²SCAN single point with density of states (18 atoms, 144 k-points, 714-point k-mesh for the density of states, spin-polarised): 4.5 min on 16 vCPUs (Intel Xeon)."]}}